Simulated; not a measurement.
{"formula": "BeSnP2", "space_group": "I-42d", "property": "point defect", "of": {"defect": "Be on Sn's site"}, "method": {"name": "HSE06 supercell at one k-point, with the atoms held where r²SCAN left them after a search in PBEsol, and corrected for its size", "program": "VASP 6.6.1, with our DFT code for the band gap and the permittivities, and pydefect 0.10.1 for the correction", "known_error": "This sort of defect wasn't checked systematically, but donors' levels deeper than 0.1 eV were 0.3 eV from measured ones on average, and anion vacancies' 0.5 eV."}, "notes": ["Charges from 0 to −2 were calculated, in a supercell of 48 atoms whose images lie 10.1 Å apart. There, at one mean-value k-point, away from Γ, VASP relaxed eight defect structures with PBEsol, and then, with r²SCAN, the best at each charge that the defect held. A relaxation stops, often at its first step in the second functional, once it is predicted to gain under 4 meV more in the first or 8 meV in the second, and that gain is counted. One that runs out of steps may have up to 50 meV left. The size correction (after Kumagai and Oba) uses a static permittivity of 11.7 to 11.8 by axis.", "Only the nearest neighbours are listed, so longer bonds may be left out.", "The remaining notes are on the crystal's structure and ground state.", "The gap in r²SCAN is typically 20 to 30% too narrow, by our tests."], "caution": "Some of these results are doubtful; see the notes after them.", "structure": {"cell": {"a": 5.408, "c": 10.874}, "sites": [["Be", "4a", 0, 0, 0], ["Sn", "4b", 0, 0, 0.5], ["P", "8d", 0.1986, 0.25, 0.125]], "relaxed_in": "r²SCAN", "starting_structure": "a calculated one from the Materials Project"}, "values": {"host_band_gap_eV": 1.64, "stable_charges": [0, -1, -2], "further_charges_may_be_stable": true, "transition_levels": [{"charges": "0/-1", "above_valence_band_eV": null, "below_conduction_band_eV": null}, {"charges": "-1/-2", "above_valence_band_eV": null, "below_conduction_band_eV": null}]}, "ground_state": {"method": "r²SCAN", "program": "our DFT code", "energy_above_hull_meV_per_atom": 5, "magnetic_order": "none"}, "notes_on_the_results": {"notes": ["VASP then ran HSE06 on three of the defect's structures and on the perfect cell, with the atoms held. Those are the states that were stable in r²SCAN or might become so, and the hybrid hasn't tested any other charge. The valence-band top is the perfect cell's highest level, moved by r²SCAN's step from its k-point to the true top, and the gap of 1.6 eV is HSE06's by our DFT code. These values leave out spin–orbit coupling, which narrows the ground state's gap by 0.03 eV.", "A carrier is widely spread in the hybrid. In so small a cell its exchange with itself and the size correction then make its level too deep, so that isn't settled. In our tests such acceptors came out 0.15 to 0.35 eV deeper than measured.", "As the Fermi level rises through the gap, the defect's charge goes from 0 to −1, then −2. (0/−1) isn't settled: at a charge of 0, a further hole may well be held like the one before it, but this method can't show by how much. (−1/−2) isn't settled, and came out 0.30 eV above the valence-band top and 1.34 eV below the conduction-band bottom. It isn't known whether the defect can turn positive.", "Counting from the valence-band top, the study from r²SCAN's energies, in the same gap, has (0/−1) not settled; (−1/−2) at 0.14 eV.", "At a charge of −2, it has 4 P at 2.25 Å, where Sn had 4 P at 2.52 Å. At a charge of −1, with one unpaired electron and 41% of the atoms' spin on four P, it has 4 P at 2.22 to 2.29 Å, where Sn had 4 P at 2.52 Å.", "At a charge of −1 a carrier has a wide orbital, which in so small a cell gains up to 0.14 eV too much by exchange with itself, so it may be bound that much less.", "These further numbers aren't settled. By HSE06's own states, at 0, −1 and −2, (0/−1) lies 0.04 eV inside the valence band. The energy of so spread a hole depends on the cell. At its one k-point, the perfect crystal's highest filled level lies 0.54 eV below the valence-band top, and the hole gains up to 0.14 eV by exchange with itself."]}, "run_times": {"this_property": ["Our DFT code, r²SCAN single point (8 atoms, 75 k-points): 6 s on 4 vCPUs (Intel Xeon Platinum 8488C).", "Our DFT code, HSE06 single point with band energies (8 atoms, 5×5×5 k-mesh, bands at 3 k-points): 62 s on 16 vCPUs (AMD EPYC).", "Our DFT code, r²SCAN single point with band energies (8 atoms, 147 k-points, bands at 4 k-points): 7 s on 4 vCPUs (AMD EPYC).", "Our DFT code, r²SCAN DFPT Γ-point phonons, permittivity and Born charges with their ground state (8 atoms, 147 k-points, 8×8×8 k-mesh for the density and further k-points of its own for the field's response): 29 s on 16 vCPUs (AMD EPYC).", "pydefect, finite-size charge corrections, 9 runs: 2 to 3 s each on 4 vCPUs, summing to 21 s.", "Its runs, timed or not, include those on the perfect crystal, and the semilocal search for the defect's structures."]}}